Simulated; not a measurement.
{"property": "binding of a point defect to a dislocation", "host": "AlN", "host_structure": "wurtzite", "dislocation": "threading mixed (a+c) dislocation", "burgers_vector": "1/3⟨11-23⟩, 5.87 Å long", "line": "[0001]", "glide_plane": "{1-100}", "form": "a bonding that the learned potential proposed, split or spread over 8 Å", "defect": "interstitial N", "series": ["Interstitials at the threading mixed (a+c) dislocation in AlN, by defect", "Interstitial N at the dislocations of AlN, by dislocation"], "definition": "The defect's energy in the perfect crystal less that at its best place found at the core, each over the same cell without it, so that a positive value means attraction. The defect is defined by the atoms added and removed, and may take any shape. The main value has the Fermi level at the middle of each method's own gap, and on each side the charge that HSE06 makes stable there, among those found. The cores' own bands keep their filling.", "cell": "A periodic cell of 672 atoms, 10.0 Å long along the line, has two straight dislocations of opposite sign. Each lies 17 Å from the nearest other, and the cell was strained to cancel its mean stress, except along the line. One dislocation takes the defect.", "method": "Plane-wave PAW DFT in our DFT code, at 0 K, with no vibrations or spin–orbit coupling. Every run has a cutoff of 330 eV (the middle of its fade, and below the program's default for many elements) and Gaussian smearing of 0.01 eV. r²SCAN relaxed the structures, at its own lattice. The values in HSE06 and a dielectric-dependent r²SCAN hybrid (23.6% exact exchange, which is 1/ε∞ in r²SCAN) are single points on those. Each supercell's energy follows our DFT code's search for lower electronic states, magnetic ones included. The reference is a perfect supercell of 672 atoms with the same length along the line. Forces are under 0.02 eV/Å, at the k-point (¼, ¼, ¼). Charged cells have Kumagai and Oba's correction, with r²SCAN's static permittivity (a mean of 8.2), and the two cells are aligned by the potential at the atoms farthest from the cores. A charge counts only where our own test finds its carriers bound to the defect, and not spread through the cell or along a core. A carrier that only a hybrid's own relaxation would trap is missed.", "search": "At the core the learned potential PET-MAD made 96 relaxations, from unlike hollows and other places and from random leaps. At each charge of the main search another learned potential relaxed 76 starts. In 448 more in all, the interstitial had changed places with a near atom. DFT relaxed 38 structures: the lowest of those, and at other charges its own lowest and some with a bond opened. The perfect crystal was searched likewise, with 36 in DFT.", "known_errors": "This kind of calculation missed its small check against measurements. In Si, r²SCAN binds neutral O 44% and neutral B 90% more strongly than measured, and neutral Au 53% more weakly, though measurements average over sites. A weaker check of sites, mostly against images of nitride alloys, passed with 9 of 10: in eight cases in GaN, AlN and diamond (four from one experiment) r²SCAN puts the solute on the observed side of the core, as its size alone would, and in GaN it picks the dislocation that gathers more Al, but not the one that gathers more Mg. Binding energies in other hosts, and the charge levels, are unchecked. In 15 repeats, a cell with 1.8 times the atoms changed r²SCAN's binding by 0.025 eV (3%) on average, and by up to 0.08 eV (20%) for a charged dopant in GaAs. In 5, a longer line changed it by 0.016 eV (1%) on average. In 29 random cases, two searches from different seeds, one twice as wide and neither with exchanges of atoms, gave main values within 0.05 eV in 25. For a vacancy and an interstitial in SiC they differed by 0.6 and 0.7 eV (19 and 66%). In 6 cases the energy at some charge differed by over 0.1 eV, so the other charges and the levels are less sure. On 67 bindings in 14 semiconductors, r²SCAN in VASP differed by 0.024 eV (2%) on average, and at most by 0.18 eV (43%), for Cu in InP. That leaves out five in which VASP ended in another spin state, and those in which it gave no value. In 58 tests of r²SCAN, PBEsol and RPBE on small cells, these settings gave forces within 0.5% of those at 600 eV with the default cores.", "doubts": ["Some of these results are doubtful; see the notes after them."], "charge": {"at_the_core": -1, "in_the_perfect_crystal": -1}, "binding_energy_eV": {"r²SCAN": 4.76, "HSE06": 4.73, "dielectric-dependent r²SCAN hybrid": 4.93}, "by_charge": {"+3": {"r²SCAN at the core": "3 N + 1 Al at 0.39–1.97 Å from the defect's middle, 0.0 μB, but not stable while the clean core is neutral, so the core itself may hold these carriers", "r²SCAN in the perfect crystal": "2 N + 1 Al at 1.01–1.52 Å from the defect's middle, 0.1 μB, and metastable, as freeing carriers to a band gains 0.52 eV"}, "+2": {"r²SCAN at the core": "3 N + 1 Al at 0.51–1.87 Å from the defect's middle, 1.0 μB", "r²SCAN in the perfect crystal": "2 N at 0.59–0.70 Å from the defect's middle, 1.0 μB, and metastable, as freeing carriers to a band gains 0.07 eV"}, "+1": {"r²SCAN at the core": "3 N + 2 Al at 0.76–2.09 Å from the defect's middle, 2.0 μB", "r²SCAN in the perfect crystal": "2 N at 0.59–0.68 Å from the defect's middle, 2.0 μB", "binding_eV": {"r²SCAN": 3.73, "HSE06": 3.62}}, "0": {"r²SCAN at the core": "2 N + 2 Al at 0.68–2.03 Å from the defect's middle, 1.0 μB", "r²SCAN in the perfect crystal": "a central N with 1 N + 2 Al at 1.37–1.85 Å, 1.0 μB", "binding_eV": {"r²SCAN": 4.13, "HSE06": 4.07}}, "−1": {"r²SCAN at the core": "2 N + 2 Al at 0.80–2.08 Å from the defect's middle, 0.0 μB", "r²SCAN in the perfect crystal": "a central N with 1 N + 4 Al at 1.51–2.01 Å, 0.0 μB", "binding_eV": {"r²SCAN": 4.76, "HSE06": 4.73}}, "−2": {"r²SCAN at the core": "2 N + 2 Al at 0.46–1.90 Å from the defect's middle, 1.0 μB, but not stable while the clean core is neutral, so the core itself may hold these carriers", "r²SCAN in the perfect crystal": "a central N with 3 Al + 1 N at 1.78–2.09 Å, 1.0 μB, and metastable, as freeing carriers to a band gains 0.15 eV"}, "−3": {"r²SCAN at the core": "2 N + 2 Al at 0.43–1.74 Å from the defect's middle, 0.0 μB, but not stable while the clean core is neutral, so the core itself may hold these carriers", "r²SCAN in the perfect crystal": "a central N with 5 Al at 1.78–2.02 Å, 0.0 μB"}}, "charge_levels": {"about": "Transitions between the charges that count, in eV above the perfect crystal's valence edge, so with no shallow, hydrogen-like ones. HSE06 has only the charges that r²SCAN makes stable, or nearly so, in or near its gap, at the core or in the crystal. The core's are given only within the window in which the clean core stays neutral, as judged by the clean array's bands and by opening or forming a bond to trap two carriers, with like trials of one. Here it's narrowed by a deeper trap, which separate runs found by relaxing a guest's charged form without the guest.", "r²SCAN": {"crystal's_gap": 4.91, "in_the_perfect_crystal": {"+1/0": 1.67, "0/−1": 2.13, "−1/−3": 4.38}, "window": [0.9, 3.23], "at_the_core": {"+2/+1": 0.94, "+1/0": 1.27, "0/−1": 1.5}, "binding_eV_with_the_Fermi_level_at_the_window's_ends": [3.77, 4.76]}, "HSE06": {"crystal's_gap": 5.59, "in_the_perfect_crystal": {"+2/+1": 0.4, "+1/0": 2.19, "0/−1": 2.71, "−1/−3": 4.99}, "window": [1.35, 3.78], "at_the_core": {"+2/0": 1.78, "0/−1": 2.05}, "binding_eV_with_the_Fermi_level_at_the_window's_ends": [4.09, 4.73]}}, "by_place": {"about": "r²SCAN's binding at each unlike place that it relaxed, with the charge −1 there and in the perfect crystal.", "columns": ["x from the core's middle (Å)", "y", "the clean site's volume (% over the crystal's)", "nearest atoms", "binding (eV)"], "rows": [[0.9, -2.0, 6.6, "2 N + 2 Al at 0.80–2.08 Å from the defect's middle", 4.76], [0.4, -3.7, 11.2, "a central N with 1 N + 3 Al at 1.50–2.10 Å", 4.11], [-0.1, -3.3, 11.9, "1 N + 2 Al at 0.67–1.98 Å from the defect's middle, with 2 μB, for 0 in the crystal", 1.74], [-0.2, 2.9, -0.8, "a central N with 2 N + 2 Al at 1.53–2.04 Å"]]}, "structures_in_r²SCAN": {"about": "Of the main states. Atoms are given in Å from the middle of the defect, with z along the line, and at the core y normal to {1-100}. The crystal's nearest neighbours are 1.89 Å apart. An interstitial's clean site is the six nearest atoms of the clean cell.", "clean_core": {"period_ang": 4.98, "in_4.98_ang_of_line": {"rings_of_3_4_5_or_7_atoms": {"4": 2}, "atoms_without_their_four_usual_neighbours": {"Al bonded to 3 N": 2, "N bonded to 3 Al": 2}}, "shortest_and_longest_bonds_ang": {"Al–N": [1.78, 2.21]}, "least_and_greatest_bond_angle_deg": [82, 145]}, "at_the_core": {"ang_from_the_core's_middle": 2.2, "side": "away from the extra half-plane (stretched)", "clean_site's_Voronoi_volume_percent_over_the_crystal's": 6.6, "electron's_potential_energy_at_the_clean_site_over_the_far_atoms'_eV": -0.42, "nearest_atoms": "2 N + 2 Al at 0.80–2.08 Å from the defect's middle", "host_atoms_that_moved_over_0.3_bonds": 2, "moment_added_to_the_cell_muB": 0.0, "charge_correction_eV": 0.04, "atoms": ["N -0.07 -0.79 0.06", "Al -0.25 1.08 -0.46", "N 0.99 -0.73 1.14", "Al 0.59 -1.10 -1.67", "N 1.22 0.77 -1.62", "N -0.11 1.91 1.19", "Al 1.35 1.02 1.69", "Al -1.41 -1.97 0.43", "N -1.82 1.76 -1.12", "N -2.95 -1.11 -0.56", "Al 2.36 -1.95 1.16", "Al -3.21 0.74 -0.30", "Al -1.87 1.89 1.98", "N -1.32 -2.01 2.30", "Al 2.76 1.65 -0.88", "N -1.11 -1.87 -2.60"]}, "in_the_perfect_crystal": {"nearest_atoms": "a central N with 1 N + 4 Al at 1.51–2.01 Å", "host_atoms_that_moved_over_0.3_bonds": 1, "moment_added_to_the_cell_muB": 0.0, "charge_correction_eV": 0.06, "atoms": ["N 0.00 -0.16 0.22", "N 0.00 0.75 -0.98", "Al -1.54 1.12 0.00", "Al 1.54 1.12 0.00", "Al 0.00 -1.91 0.13", "Al 0.00 0.15 2.21", "N 0.00 -1.80 2.03", "Al 0.00 0.25 -2.72", "N -1.62 1.15 1.92", "N 1.62 1.16 1.92", "N 1.57 -2.60 -0.61", "N -1.57 -2.60 -0.61", "N -3.08 0.19 -0.62", "N 3.08 0.19 -0.62"]}}, "notes_on_the_results": {"doubts": ["Atoms over two bonds from the defect moved by up to 0.5 Å, so the core has shifted or been rebuilt, and the value holds for one defect in each 10 Å of line."]}, "run_times": ["r²SCAN relaxation of the host alone in the dipole's cell, with a search for lower electronic states, in our DFT code (672 atoms): 486 s on 16 vCPUs (AMD EPYC).", "a search of a defect's sites and shapes, with the learned potential PET-MAD, 2 runs (672 atoms): 382 to 621 s each on 16 vCPUs (AMD EPYC, Intel Xeon).", "r²SCAN relaxation of the defect in the dipole's cell, with a search for lower electronic states, in our DFT code, 38 runs (673 atoms): 23 to 138 s each on one H100.", "relaxations with a learned potential, and not DFT, 27 runs (673 atoms): 9 to 71 s each on one shared H100.", "HSE06 single point of the defect in the dipole's cell, with a search for lower electronic states, in our DFT code, 7 runs (673 atoms): 39 to 61 s each on one H100.", "HSE06 single point of the host alone in the dipole's cell, with a search for lower electronic states, in our DFT code (672 atoms): 36 s on one H200.", "r²SCAN relaxation of carriers that the clean core traps, in the dipole's cell, with a search for lower electronic states, in our DFT code, 10 runs (672 atoms): 602 to 3,922 s each on 16 vCPUs (AMD EPYC, Intel Xeon).", "HSE06 single point of carriers that the clean core traps, in the dipole's cell, with a search for lower electronic states, in our DFT code, 2 runs (672 atoms): 37 to 50 s each on one H200.", "r²SCAN relaxation of the host after the guest has left, in the dipole's cell, with a search for lower electronic states, in our DFT code (672 atoms): 1,086 s on 16 vCPUs (Intel Xeon).", "HSE06 single point of carriers that the clean core traps, in the dipole's cell, with a search for lower electronic states, in our DFT code, 4 runs (672 atoms): 1,436 to 2,015 s each on 32 vCPUs (Intel Xeon).", "r²SCAN relaxation of the host after the guest has left, in the dipole's cell, with a search for lower electronic states, in our DFT code, 3 runs (672 atoms): 23 to 27 s each on one H100.", "dielectric-dependent r²SCAN hybrid single point of the defect in the dipole's cell, with a search for lower electronic states, in our DFT code (673 atoms): 53 s on one H100.", "dielectric-dependent r²SCAN hybrid single point of the host alone in the dipole's cell, with a search for lower electronic states, in our DFT code (672 atoms): 53 s on one H200.", "r²SCAN relaxation of the host alone in the perfect supercell, with a search for lower electronic states, in our DFT code (672 atoms): 371 s on 16 vCPUs (AMD EPYC).", "r²SCAN relaxation of the defect in the perfect supercell, with a search for lower electronic states, in our DFT code, 36 runs (673 atoms): 22 to 145 s each on one H100.", "HSE06 single point of the defect in the perfect supercell, with a search for lower electronic states, in our DFT code, 6 runs (673 atoms): 39 to 61 s each on one H100.", "HSE06 single point of the host alone in the perfect supercell, with a search for lower electronic states, in our DFT code (672 atoms): 45 s on one H200.", "dielectric-dependent r²SCAN hybrid single point of the defect in the perfect supercell, with a search for lower electronic states, in our DFT code (673 atoms): 54 s on one H100.", "dielectric-dependent r²SCAN hybrid single point of the host alone in the perfect supercell, with a search for lower electronic states, in our DFT code (672 atoms): 54 s on one H200."]}